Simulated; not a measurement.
{"formula": "Na2SiO2(OH)2·4H2O", "space_group": "P-1", "property": "point defect", "of": {"defect": "Mg on Na's site", "site": ["Na", "2i", 0.129, 0.3133, 0.1612]}, "method": {"name": "r²SCAN+rVV10 supercell at one k-point, searched from several starting structures in PBEsol, corrected for its size, and set against HSE06's band edges", "program": "VASP 6.6.1, with our DFT code for the band edges and the permittivity, and pydefect 0.10.1 for the correction"}, "notes": ["Charges from +1 to −1 were calculated, in a supercell of 126 atoms whose images lie 9.5 Å apart. There, at one mean-value k-point, away from Γ, VASP relaxed 13 defect structures with PBEsol, and then, with r²SCAN+rVV10, the best at each charge that the defect held. A relaxation stops, often at its first step in the second functional, once it is predicted to gain under 4 meV more in the first or 8 meV in the second, and that gain is counted. One that runs out of steps may have up to 50 meV left. The size correction (after Kumagai and Oba) uses a static permittivity of 4.3 to 5.3 by axis. Of two sites it is on the one that is lowest at a charge of +1, by 0.19 eV in PBEsol. Its other charges were started only there, and on another site its levels may differ.", "The remaining notes are on the crystal's structure and ground state.", "The gap in r²SCAN+rVV10 is typically 20 to 30% too narrow, by our tests."], "caution": "Some of these results are doubtful; see the notes after them.", "values": {"host_band_gap_eV": 6.41, "stable_charges": [1, 0], "further_charges_may_be_stable": true, "transition_levels": [{"charges": "+1/0", "above_valence_band_eV": null, "below_conduction_band_eV": null}], "formation_energy_with_fermi_level_at_valence_band_top_eV": {"+1": -2.1, "0": null}, "formation_energy_with_fermi_level_in_mid_gap_eV": 1.11, "growth_for_these_energies": {"favours_the_defect": "most", "chemical_potentials_from_elements_at_0_K_eV": {"Mg": -4.5, "Na": -2.14}, "in_equilibrium_with": ["H₂ gas at 1000 K and 1 bar", "solid Na₂SiO₃ from the Materials Project", "solid Na₂SiO₂(OH)₂·5H₂O from the Materials Project", "solid Mg₃Si₂O₅(OH)₄ from the Materials Project", "solid Na₃SiO₃(OH)·5H₂O from the Materials Project"]}}, "structure": {"cell": {"a": 6.593, "b": 7.843, "c": 8.425, "alpha": 108.71, "beta": 98.05, "gamma": 105.1}, "sites": [["Na", "2i", 0.129, 0.3133, 0.1612], ["Na", "2i", 0.3168, 0.5429, 0.6502], ["H", "2i", 0.0062, 0.8437, 0.2143], ["H", "2i", 0.0703, 0.7697, 0.5797], ["H", "2i", 0.1395, 0.1671, 0.4131], ["H", "2i", 0.1533, 0.469, 0.8915], ["H", "2i", 0.2488, 0.1908, 0.8454], ["H", "2i", 0.2821, 0.9181, 0.4399], ["H", "2i", 0.2912, 0.6869, 0.9879], ["H", "2i", 0.3846, 0.6795, 0.4051], ["H", "2i", 0.422, 0.139, 0.0422], ["H", "2i", 0.4586, 0.68, 0.2385], ["Si", "2i", 0.4699, 0.0359, 0.2667], ["O", "2i", 0.0868, 0.2745, 0.4215], ["O", "2i", 0.1286, 0.2398, 0.8729], ["O", "2i", 0.1722, 0.5959, 0.8868], ["O", "2i", 0.2598, 0.9761, 0.3511], ["O", "2i", 0.3254, 0.8167, 0.5766], ["O", "2i", 0.3847, 0.1541, 0.1551], ["O", "2i", 0.4198, 0.5964, 0.3032], ["O", "2i", 0.4876, 0.1483, 0.857]], "relaxed_in": "r²SCAN+rVV10", "starting_structure": "a calculated one from the Materials Project"}, "ground_state": {"method": "r²SCAN+rVV10", "program": "our DFT code", "energy_above_hull_meV_per_atom": 3, "magnetic_order": "none"}, "notes_on_the_results": {"notes": ["Aligned by the mean electrostatic potential, HSE06's valence-band top lies 0.78 eV below r²SCAN+rVV10's, and its conduction-band bottom 0.47 eV above r²SCAN+rVV10's, whose gap is 5.16 eV with the supercell's settings. Unless it is said below, a deep level stays put while those edges move, so its depth changes by that edge's shift.", "The level (+1/0) isn't settled: at a charge of 0, no state was found that holds its electron, but with a calculated band mass of 0.52 free-electron masses that would be bound too tightly for a hydrogen-like model. It isn't known whether the defect can turn negative.", "At a charge of +1, it has 5 O at 2.03 to 2.12 Å and 2 H at 2.55 to 2.60 Å, where Na had 5 O at 2.30 to 2.35 Å and 2 H at 2.72 to 2.76 Å.", "At a charge of −1 it or the atoms near it can rearrange, but the best such structure that was found misses being stable by 0.19 eV where it comes nearest: it has 4 O at 2.14 to 2.28 Å and 3 H at 2.57 to 2.64 Å, where Na had 5 O at 2.30 to 2.35 Å and 2 H at 2.72 to 2.76 Å (of which 1 O is now 3.53 Å away), and one O atom has moved 1.3 Å away from the defect's site.", "These energies put the crystal 3 meV per atom above its competing phases of other formulas, which is within the functional's error, so it is taken as level with them, which narrows the chemical potentials' range or fixes them.", "At a charge of −1 the extra electrons spread widely from each of the search's usual starting structures that settled in PBEsol, whose conduction band lies too low. So four distorted starting structures were relaxed again at a k-point where that band lies 0.70 eV higher. The lowest structure that kept those electrons localised was relaxed in r²SCAN+rVV10 at the usual k-point, and kept them there too.", "These further numbers aren't settled. By r²SCAN+rVV10's own states, at +1 and −1, (+1/−1) lies 0.03 eV below the conduction-band bottom. With a calculated band mass of 0.52 free-electron masses, a hydrogen-like model would bind the electron at a charge of 0 by roughly 0.31 eV, though it doesn't hold for so tight an orbit.", "These numbers aren't settled, and are only for information. With the Fermi level at the valence-band top, the formation energy came out at 4.06 eV or less at a charge of 0 and 10.66 eV at −1. A bound isn't a run's energy, but that of the next charge with a weakly bound carrier added.", "H₂ and O₂ are taken as no richer than at 1000 K and 1 bar, and all else is at 0 K. With the Fermi level less than 2.10 eV above the valence-band top its energy is below zero, so it would form until it had pushed the Fermi level back.", "Only the nearest neighbours are listed, so longer bonds may be left out. HSE06 often makes so wide a gap too narrow, by a few tenths of an eV or, in the widest, by over 2 eV, so levels may lie further from one edge or both than is given, and one just inside the true gap may be missed. The edges' error also passes into the formation energies of charged states, and of those with a shallow or localised carrier."], "on_the_method": {"known_error": "Twenty donors' levels were 0.15 eV from measured ones on average, but the seven deeper than 0.1 eV were 0.4 off and the worst 1.4; formation energies were 0.5 eV off for Schottky and Frenkel pairs, nearly all in halides, and a like calculation of neutral oxygen vacancies was 0.8 eV off."}}, "run_times": {"this_property": ["Our DFT code, r²SCAN single point, 2 runs (42 atoms): 7 s (36 k-points) and 17 s (120 k-points) on 16 vCPUs (AMD EPYC).", "Our DFT code, r²SCAN single point with band energies, 2 runs (42 atoms, 36 k-points): 11 s (bands at 30 k-points) and 21 s (bands at 145 k-points) on 16 vCPUs (AMD EPYC).", "Our DFT code, HSE06 single point with band energies (42 atoms, 18 k-points, bands at 1 k-point): 1.7 min on 16 vCPUs (AMD EPYC).", "Our DFT code, r²SCAN single point with band energies (42 atoms, 60 k-points, bands at 4 k-points): 26 s on 16 vCPUs (AMD EPYC).", "Our DFT code, r²SCAN DFPT Γ-point phonons, permittivity and Born charges with their ground state (42 atoms, 36 k-points, further k-points of its own for the field's response): 87 s on 16 vCPUs (AMD EPYC).", "pydefect, finite-size charge corrections, 13 runs: 2 to 4 s each on 4 vCPUs, summing to 37 s.", "Its runs, timed or not, include those on the perfect crystal, and any on an element, but not those behind its hull of competing phases."]}}